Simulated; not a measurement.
{"formula": "YAlO3", "space_group": "Cmcm", "property": "refractive index and optical absorption", "method": {"name": "r²SCAN by independent particles, moved to HSE06's gap, without excitons, local fields, phonons or spin–orbit coupling", "program": "dft", "known_error": "In our tests on 54 crystals with direct gaps over 1.2 eV, it missed the refractive index measured below the gap by 3% on average, while Abbe numbers were about a quarter too high, and absorption near the edge was often only half the measured."}, "notes": ["The remaining notes are on the crystal's structure and ground state.", "The gap in r²SCAN is typically 20 to 30% too narrow, by our tests."], "caution": "The crystal's structure or ground state is in some doubt; see the notes after the results.", "values": {"refractive_index_at_long_wavelengths": 1.77, "electronic_permittivity": 3.15, "refractive_index_at_589_nm": 1.8, "refractive_index_at_589_nm_by_polarisation": {"along a": 1.8, "along b": 1.8, "along c": 1.79}, "birefringence_at_long_wavelengths": 0.007, "birefringence_at_589_nm": 0.007, "abbe_number": 53, "onset_of_direct_absorption_at_1_per_μm_eV": 6.27, "onset_above_band_gap_eV": 0.53, "onset_of_direct_absorption_at_10_per_μm_eV": 7.2, "direct_absorption_at_589_nm_per_μm": 0, "efficiency_of_an_ideal_solar_cell_0.5_μm_thick_by_direct_absorption_percent": 0.0}, "measured": ["Measured on YAlO3 (orthorhombic distorted perovskite (Pbnm), Pnma): electronic permittivity 3.677 (single crystal, along a, 300 K, spectroscopic ellipsometry).", "Measured on YAlO3 (orthorhombic distorted perovskite (Pbnm), Pnma): electronic permittivity 3.7 (single crystal, along c, 300 K, spectroscopic ellipsometry).", "Measured on YAlO3 (perovskite): refractive index 1.94 (emission peak 347 nm).", "Measured on YAlO3 (Pnma): refractive index 1.938 (at 589 nm).", "Measured on YAlO3 (Pnma): refractive index 1.95 (single crystal, at 370 nm, Ce-activated).", "Measured on YAlO3 (Pnma): refractive index 1.95.", "Measured on YAlO3 (Pnma): refractive index 1.97 (mean index).", "Measured on YAlO3 (orthorhombic, Pnma): refractive index 1.938 (single crystal, at 589 nm, birefringent).", "Measured on YAlO3 (Pnma): size of the birefringence 0.017 (single crystal, at 589 nm)."], "structure": {"cell": {"a": 11.502, "b": 6.621, "c": 10.081}, "sites": [["Y", "4a", 0, 0, 0], ["Y", "8e", 0.3309, 0, 0], ["Al", "4c", 0, 0.3917, 0.25], ["Al", "8g", 0.1353, 0.8013, 0.25], ["O", "4c", 0, 0.9286, 0.25], ["O", "8f", 0, 0.3135, 0.0836], ["O", "8g", 0.1293, 0.5346, 0.25], ["O", "16h", 0.1775, 0.156, 0.588]], "relaxed_in": "r²SCAN", "starting_structure": "a calculated one from the Materials Project"}, "ground_state": {"method": "r²SCAN", "program": "dft", "energy_above_hull_meV_per_atom": 76, "magnetic_order": "none"}, "notes_on_the_results": {"notes": ["Every transition is moved up by 1.02 eV, which makes the least direct gap 5.74 eV, as in HSE06. That is also its band gap.", "The transition across r²SCAN's least direct gap, at Γ, is forbidden or nearly so: its Kane energy 2|p|²/m is under 0.01 eV. The first transition at that point whose mean Kane energy is 1 eV or more lies 0.52 eV higher.", "Direct absorption that is under 1 per μm, but can still matter in a thick piece, begins at the least direct gap of 5.74 eV.", "The polarisations' onsets lie close together: their spread, from where one reaches 1 per μm to where all do, is 0.06 eV.", "Up to 13 eV, the mean ε₂, smoothed, has peaks of 5.2 at 10.1 eV and 4.0 at 11.9 eV.", "The onsets share the error of HSE06's gap. In our tests on crystals other than halides to which it gave 4 to 6 eV, HSE06 missed 14 measured band gaps by 0.4 eV on average, nearly always too narrow, and 28 edges of absorption by as much, either way.", "The remaining notes are on the crystal's structure and ground state.", "The crystal lies 76 meV per atom above another structure of this formula, one from the Materials Project in space group Pnma."]}, "run_times": {"this_property": ["HSE06 single point with band energies (30 atoms, 18 k-points, bands at 4 k-points): 35 s on 16 vCPUs (AMD EPYC).", "r²SCAN single point with independent-particle optics, 2 runs (30 atoms, 48 k-points): 30 s (1 k-point for the optics, 85 empty bands) and 8.7 min (115 empty bands) on 4 vCPUs (AMD EPYC).", "Together these used 46 vCPU-minutes."]}}